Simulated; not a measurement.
{"formula": "La4O", "space_group": "Pm-3m", "property": "Bader charges", "method": {"name": "r²SCAN+rVV10, with Bader's analysis of the density", "program": "our DFT code", "known_error": "In our tests on over 100 crystals, our DFT code's and VASP's mean charges of an element differed by 0.01 e in the median, and by about 0.3 e at most, in perchlorates, where our DFT code's match a calculation with all the electrons."}, "notes": ["Sites are numbered by element in the order of the structure's list, and are given only where an element's atoms differ by 0.05 e or more.", "A Bader charge is not an oxidation state: in a salt it's usually smaller, and in an alloy it also counts how the atoms share the space.", "Our own script averages the atoms' charges, and gives any maximum of the density on a bond between two like atoms of a non-metal or metalloid to those atoms.", "Electrons between the atoms, as in an electride, count as an atom's unless the density has a maximum there."], "caution": "The crystal's structure or ground state is in some doubt; see the notes after the results.", "structure": {"cell": {"a": 5.167}, "sites": [["La", "1a", 0, 0, 0], ["La", "3c", 0, 0.5, 0.5], ["O", "1b", 0.5, 0.5, 0.5]], "relaxed_in": "r²SCAN+rVV10", "starting_structure": "a calculated one from the Alexandria database"}, "values": {"mean_charges_e": {"La": 0.36, "O": -1.46}, "charges_of_unlike_sites_e": {"La1": -0.09, "La2": 0.51}, "mean_basin_volumes_Å3": {"La": 31.3, "O": 12.8}}, "ground_state": {"method": "r²SCAN+rVV10", "program": "our DFT code", "energy_above_hull_meV_per_atom": 18, "magnetic_order": "ferromagnetic", "kind_of_order_is_decided_in_this_method": false}, "notes_on_the_results": {"notes": ["The remaining notes are on the crystal's structure and ground state.", "DFT often gives a metal weak moments that the real one lacks, so this one's may not be real."]}, "run_times": {"this_property": ["Our DFT code, r²SCAN+rVV10 single point with Bader charges (5 atoms, 686 k-points, spin-polarised): 26 s on 4 vCPUs (AMD EPYC)."]}}